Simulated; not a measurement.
{"formula": "SrNp(PO4)2", "space_group": "Cmce", "property": "Mössbauer parameters", "of": {"nucleus": "237Np"}, "method": {"name": "r²SCAN", "program": "dft", "known_error": "In our tests its isomer shifts missed 6 measured ones by 6 mm/s on average, of a range of 92."}, "notes": ["The parameters are for atoms at rest. They are calculated with harder PAW data than usual. Velocities are for the γ ray of 59.54 keV. They are calculated without the U, on the structure and in the magnetic order that r²SCAN+U gave. The coupling is eQVzz, for the ground level's tabulated quadrupole moment Q of +3886 mb (Stone, IAEA, INDC(NDS)-0833, 2021).", "The isomer shift is against NpAl₂, from the density at the nucleus by a straight line that is fitted to the measured shifts of 6 sites. So few sites, of which only one is in a metal, make the known error itself unsure. The one of Np(VI) was missed by 16 mm/s when it was left out of the fit. We haven't compared this nucleus's calculated couplings with measured ones.", "Spin–orbit coupling is left out, which can move the gradients at and beside Np. In our tests it moved some heavy elements' by next to nothing, and Bi's in Bi₂Se₃ by over half.", "The gradients are those of the magnetic state, whose order, uneven filling of the orbitals or slight distortion can give a site a gradient or an asymmetry that the structure's symmetry forbids.", "The remaining notes are on the crystal's structure and ground state.", "The ground state's moments on neptunium are the spins alone, without the orbital moments that spin–orbit coupling brings. The real moments on neptunium, and their order, may be quite different, or they may vanish.", "With spin–orbit coupling a gap in r²SCAN+U is usually too narrow, so it needn't be nearer the real one than the gap without.", "r²SCAN+U can choose the wrong magnetic order, or give one to a crystal that really has none."], "caution": "The crystal's structure or ground state is in some doubt; see the notes after the results.", "values": {"sites": {"Np": {"isomer_shift_mm_per_s": -5, "quadrupole_coupling_mm_per_s": null}}}, "structure": {"cell": {"a": 10.535, "b": 8.965, "c": 13.306}, "sites": [["Sr", "8e", 0.25, 0.0186, 0.25], ["Np", "8f", 0, 0.2276, 0.0925], ["P", "8d", 0.2736, 0, 0], ["P", "8f", 0, 0.1805, 0.8179], ["O", "8f", 0, 0.0086, 0.8132], ["O", "8f", 0, 0.2355, 0.9263], ["O", "16g", 0.116, 0.2368, 0.7583], ["O", "16g", 0.143, 0.0818, 0.5775], ["O", "16g", 0.1906, 0.1051, 0.0633]], "relaxed_in": "r²SCAN+U (U = 1 eV on Np)", "starting_structure": "a calculated one from the Materials Project"}, "ground_state": {"method": "r²SCAN+U", "program": "dft", "energy_above_hull_meV_per_atom": 0, "magnetic_order": "ferromagnetic", "kind_of_order_is_decided_in_this_method": false}, "notes_on_the_results": {"notes": ["At Np the calculation gives a quadrupole coupling eQVzz of +51.35 mm/s, from Vzz = +26.2 at 57° to its shortest bond (to O) and η = 0.63, with Vzz in 10²¹ V/m².", "No quadrupole coupling is given as a value, since the f shell may be partly filled, and this calculation can't be relied on for which of its orbitals are filled.", "No hyperfine field is given, since at Np it usually comes mostly from the 5f electrons' orbital moment, which needs spin–orbit coupling.", "The remaining notes are on the crystal's structure and ground state.", "The magnetic order is undecided, since the lowest states are too close to rank with confidence.", "The gap depends on the order: in r²SCAN+U and on the same k-points, another state, with opposed spins and no net moment, has a gap that is 0.09 eV wider.", "An order of the f orbitals shifts atoms by up to 0.03 Å, which is averaged out in the structure that is given.", "The electrons with a U may settle in several states, and this is the lowest that a search found in this cell.", "The ground state's band edges weren't searched for again with spin–orbit coupling, so its gap with that may be too wide."]}, "run_times": {"this_property": ["r²SCAN single point, 2 runs (48 atoms, spin-polarised): 97 s (16 k-points) and 5.1 min (72 k-points) on 16 vCPUs (AMD EPYC).", "r²SCAN single point with electric field gradients (48 atoms, 72 k-points, spin-polarised, 800 eV cutoff): 13 min on 16 vCPUs (AMD EPYC).", "Together these used 5.4 vCPU-hours."]}}